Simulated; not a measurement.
{"formula": "Ba2Ca", "space_group": "R-3m", "property": "orbital make-up of the electronic states", "method": {"name": "r²SCAN, with Löwdin's projections of the states", "program": "our DFT code", "known_error": "In our tests on 61 crystals, our DFT code and VASP agreed within 0.05 eV on a centre and 1 point on a share nine times in ten, but another choice of orbitals often changes a share by 10 to 60% of itself, and typically moves a centre by 0.1 eV, or by 0.3 for an early metal's d and 0.7 for a metal's p."}, "notes": ["Our DFT code projects the states on free atoms' orbitals, made orthogonal by Löwdin's method, and our own script averages over energy, so counts and shares are approximate."], "caution": "The crystal's structure or ground state is in some doubt; see the notes after the results.", "structure": {"cell": {"a": 4.382, "c": 31.86}, "sites": [["Ba", "6c", 0, 0, 0.2282], ["Ca", "3a", 0, 0, 0]], "relaxed_in": "r²SCAN", "starting_structure": "a calculated one from the Open Quantum Materials Database"}, "values": {"filled_shells": null, "shares_at_the_fermi_level_percent": null}, "ground_state": {"method": "r²SCAN", "program": "our DFT code", "energy_above_hull_meV_per_atom": 15, "magnetic_order": "antiferromagnetic"}, "notes_on_the_results": {"notes": ["A run for this analysis departs from the ground state's: the energy differs by over 25 meV per atom. So one of the two isn't converged, or they are in different states. For that reason its figures, which follow, don't count as the crystal's values. Filled states per atom, of the shells that this analysis covers, with their centre, and in brackets their mean energies around the 10% and the 90% mark: Ba 5p, 6.0 electrons at −14.64 eV (−14.84 to −14.51). Energies are from the Fermi level, and states are counted down to −17 eV. A shell may have gaps between its marks, and a little weight in a distant band can pull either one far out.", "A run for this analysis departs from the ground state's: the energy differs by over 25 meV per atom. So one of the two isn't converged, or they are in different states. For that reason its figures, which follow, don't count as the crystal's values. States at the Fermi level, per eV and per atom of each element: Ba 5d 0.588 and Ca 3d 0.307. So the states there are 67% Ba 5d, 17% Ca 3d and 16% in other orbitals. The d shells of Ba and Ca are wide enough to take in part of their neighbours' states, so their shares can be too high. All the states, of both spins, per eV and atom: 0.588 at the Fermi level. Below it they average 1.499 over 0.3 eV and 1.020 over 1.5 eV, and above it 1.478 and 2.054. Averaged over about 0.1 eV, the curve that gives those means has 1.416 at its own Fermi level, so the figures at the Fermi level depend much on how the states are smeared and sampled. Within 1.5 eV of the Fermi level, and averaged over about 0.1 eV, that density is highest (3.36) at +1.25 eV. It is lowest (0.49) at the lower end of that range.", "The remaining notes are on the crystal's structure and ground state.", "DFT often gives a metal weak moments that the real one lacks, so this one's may not be real."]}, "run_times": {"this_property": ["Our DFT code, r²SCAN single point with density of states, 8 runs (3 atoms, 17×17×17 k-mesh for the density of states, spin-polarised): from 1.8 min (10×10×10 k-mesh) to 4.8 min (14×14×14 k-mesh) on 16 vCPUs, summing to 22 min.", "Of these, the runs added for the analysis of the shells (methods run: r²SCAN) used 2.7 vCPU-hours.", "Of these, the runs added for the analysis of the Fermi level (methods run: r²SCAN) used 3.2 vCPU-hours.", "A calculation may also rest on runs that weren't added for it."]}}